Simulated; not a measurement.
{"formula": "SrGaS3", "space_group": "P-1", "property": "refractive index and optical absorption", "method": {"name": "r²SCAN by independent particles, moved to HSE06's gap, without excitons, local fields, phonons or spin–orbit coupling", "program": "dft", "known_error": "In our tests on 54 crystals with direct gaps over 1.2 eV, it missed the refractive index measured below the gap by 3% on average, while Abbe numbers were about a quarter too high, and absorption near the edge was often only half the measured."}, "notes": ["Local fields, which are strong in a molecule or a molecular ion, would lower the index most along its bonds, and can halve the birefringence.", "The onsets share the error of HSE06's gap. In our tests on 150 semiconductors to which it gave 1 to 4 eV, HSE06 missed the measured gap by 0.3 eV on average, and was up to about 1 eV too narrow in ionic ones.", "Coordinates of k are in the reciprocal axes of the conventional cell.", "The remaining notes are on the crystal's structure and ground state.", "The gap in r²SCAN is typically 20 to 30% too narrow, by our tests."], "values": {"refractive_index_at_long_wavelengths": 2.24, "electronic_permittivity": 5.03, "refractive_index_at_589_nm": 2.34, "refractive_index_at_589_nm_by_polarisation": {"at 33° from a": 2.22, "at 47° from b": 2.33, "at 49° from b": 2.46}, "birefringence_at_long_wavelengths": 0.207, "birefringence_at_589_nm": 0.244, "abbe_number": 18, "onset_of_direct_absorption_at_1_per_μm_eV": 3.91, "onset_above_band_gap_eV": 0.48, "onset_of_direct_absorption_at_10_per_μm_eV": 4.09, "direct_absorption_at_589_nm_per_μm": 0, "efficiency_of_an_ideal_solar_cell_0.5_μm_thick_by_direct_absorption_percent": 0.2}, "structure": {"cell": {"a": 4.59, "b": 7.247, "c": 7.345, "alpha": 81.73, "beta": 84.58, "gamma": 85.36}, "sites": [["Sr", "2i", 0.2412, 0.3371, 0.3013], ["Ga", "2i", 0.0532, 0.1333, 0.8158], ["S", "2i", 0.1812, 0.9199, 0.4417], ["S", "2i", 0.2345, 0.8357, 0.9166], ["S", "2i", 0.288, 0.386, 0.7034]], "relaxed_in": "r²SCAN", "starting_structure": "a calculated one from the Alexandria database"}, "ground_state": {"method": "r²SCAN", "program": "dft", "energy_above_hull_meV_per_atom": 81, "magnetic_order": "none"}, "notes_on_the_results": {"notes": ["Every transition is moved up by 0.72 eV, which makes the least direct gap 3.76 eV, as in HSE06. The band gap in HSE06 is 3.43 eV, and without phonons nothing is absorbed between the two.", "The transition across r²SCAN's least direct gap, at the zone-boundary point k = (0.5, 0.5, 0), is weak: its Kane energy 2|p|²/m is 0.18 eV, as a mean over polarisations. The first transition at that point whose mean Kane energy is 1 eV or more lies 1.33 eV higher.", "Some polarisation reaches 1 per μm at 3.77 eV, and at 3.99 eV all of them do, a spread of 0.21 eV. The first polarisation lies at 19° from a and the last at 48° from b, 76° apart.", "Up to 11 eV, the mean ε₂, smoothed by 0.1 eV, has a peak of 8.0 at 7.5 eV."]}, "run_times": {"this_property": ["HSE06 single point with band energies (10 atoms, 45 k-points, bands at 9 k-points): 19 s on 16 vCPUs (AMD EPYC).", "r²SCAN single point with independent-particle optics (10 atoms, 72 k-points, 36-point k-mesh for the optics, 96 bands, k·p interpolation between the k-points): 54 s on 4 vCPUs (AMD EPYC).", "r²SCAN single point with independent-particle optics (10 atoms, 72 k-points, 1 k-point for the optics, 31 empty bands): 21 s on 4 vCPUs (AMD EPYC).", "Together these used 10 vCPU-minutes."]}}